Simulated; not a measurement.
{"formula": "SrY4S5", "space_group": "C2/m", "property": "relaxed structure and formation energy", "method": {"name": "r²SCAN", "program": "dft", "known_error": "On compounds other than oxides and halides in our tests, it missed measured formation enthalpies by 0.06 eV per atom and volumes by 1.6% on average. Its competing phases and elements may have used any of our builds. Put on one zero, their energies agreed within 0.13 meV per atom in nine of ten, but about one magnetic run in fifty ended in another state."}, "notes": ["A learned potential took the relaxation's first steps, and DFT finished it. No distortion of lower symmetry was looked for, except any that an order of spins or orbitals brings, so the crystal may be unstable against one.", "The hull is built from a list of measured and predicted phases of these elements, in the same method. Most of those were relaxed by a learned potential and then loosely by DFT, which in a few left the potential's cell as it was.", "In our tests the cohesive energies of 22 transition metals missed by 0.4 eV per atom on average, and a compound carries its elements' errors in proportion.", "The states at the Fermi level are averaged over about 0.1 eV.", "A label such as Y1 counts that element's sites, in the structure's order.", "The formation energy is relative to fcc Sr (ferromagnetic in r²SCAN, unlike the real metal; the moments lower that metal by about 8 meV per Sr atom), hcp Y (ferromagnetic in r²SCAN, unlike the real metal; the moments lower that metal by about 40 meV per Y atom) and orthorhombic S₈.", "Our list of phases has no other structure of this formula, so none was compared."], "values": {"formation_energy_eV_per_atom": -2.28, "energy_above_hull_meV_per_atom": 24, "cohesive_energy_eV_per_atom": 5.58, "band_gap_eV": 0.0, "states_at_fermi_level_per_eV_per_atom": 0.38, "unenhanced_sommerfeld_coefficient_mJ_per_K2_per_mol_of_atoms": 0.89, "density_g_per_cm3": 4.53, "volume_Å3_per_atom": 22.11, "magnetic_order": "none", "dimensions_of_bonding": 3, "is_polar": false, "nearest_neighbours_Å": {"Y–S": 2.72, "Sr–S": 2.87}, "neighbours": {"Sr": "6 S (2 at 2.87 and 4 at 2.91 Å) [SrS₆ octahedron, angles 86 to 94°]", "Y1": "6 S at 2.72 to 2.87 Å [YS₆ octahedron, angles 84 to 92°]", "Y2": "6 S at 2.75 to 2.84 Å [YS₆ octahedron]", "S1": "6 Y (2 at 2.72 and 4 at 2.75 Å)", "S2": "5 Y (1 at 2.76, 2 at 2.79 and 2 at 2.82 Å) and 1 Sr at 2.87 Å", "S3": "4 Y (2 at 2.76, 1 at 2.84 and 1 at 2.87 Å) and 2 Sr at 2.91 Å"}, "shortest_distances_of_other_pairs_Å": {"Y–Y": 3.83, "Sr–Sr": 3.95, "Sr–Y": 4.0}, "lowest_mixture_of_other_formulas": [{"formula": "YS", "space_group": "Fm-3m", "share_of_atoms": 0.8, "formation_energy_eV_per_atom": -2.264, "structure_is_from": "the Materials Project"}, {"formula": "SrS", "space_group": "Fm-3m", "share_of_atoms": 0.2, "formation_energy_eV_per_atom": -2.464, "structure_is_from": "the Materials Project"}], "energy_above_that_mixture_meV_per_atom": 24}, "structure": {"cell": {"a": 13.189, "b": 3.955, "c": 9.745, "beta": 119.55}, "sites": [["Sr", "2a", 0, 0, 0], ["Y", "4i", 0.1973, 0, 0.7863], ["Y", "4i", 0.4042, 0, 0.597], ["S", "2c", 0, 0, 0.5], ["S", "4i", 0.2014, 0, 0.3095], ["S", "4i", 0.3902, 0, 0.1028]], "relaxed_in": "r²SCAN", "before_relaxation": {"source": "a calculated one from the Alexandria database", "space_group": "C2/m", "cell": {"a": 13.253, "b": 3.959, "c": 9.767, "beta": 119.59}, "sites": [["Sr", "2a", 0, 0, 0], ["Y", "4i", 0.1977, 0, 0.7872], ["Y", "4i", 0.4043, 0, 0.5974], ["S", "2c", 0, 0, 0.5], ["S", "4i", 0.2015, 0, 0.3099], ["S", "4i", 0.3904, 0, 0.1029]]}}, "notes_on_the_results": {"notes": ["Through its 6 S, Sr shares edges with 2 Sr and 10 Y, and corners with 6 Y. Through its 6 S, Y1 shares edges with 3 Sr and 9 Y, and corners with 2 Sr and 4 Y (Y–S–Y 174 to 180°). Through its 6 S, Y2 shares edges with 2 Sr and 10 Y, and corners with 1 Sr and 5 Y (Y–S–Y 174 to 180°).", "No lower state came from starting with parallel spins."]}, "run_times": {"relaxation_and_ground_state": ["The learned potential PET-MAD, first guess at the structure, which DFT may not use (10 atoms): 14 s on 4 vCPUs (AMD EPYC).", "r²SCAN single point, 2 runs (10 atoms): 9 s (48 k-points, spin-polarised) and 9 s (144 k-points, light settings) on 4 vCPUs (AMD EPYC).", "r²SCAN single point, 3 runs (10 atoms): from 6 s (144 k-points, spin-polarised, light settings) to 9 s (432 k-points) on 16 vCPUs (AMD EPYC), summing to 23 s.", "r²SCAN relaxation (10 atoms, 200 k-points, 5 steps): 10 s on 16 vCPUs (AMD EPYC).", "r²SCAN single point with band energies (10 atoms, 216 k-points, bands at 283 k-points): 10 s on 16 vCPUs (AMD EPYC).", "Together these used 14 vCPU-minutes."]}}